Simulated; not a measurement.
{"formula": "Ba2PdAu3In4", "space_group": "P-4m2", "property": "Mössbauer parameters", "of": {"nucleus": "197Au"}, "method": {"name": "r²SCAN", "program": "dft", "known_error": "Those of linear gold(I) were 11 to 38% too small, and those of square-planar gold(III) up to 1.9 mm/s off, most of all where the measured one is near zero."}, "notes": ["Spin–orbit coupling is left out, which can move the gradients at and beside Au and In. In our tests it moved some heavy elements' by next to nothing, and Bi's in Bi₂Se₃ by over half.", "The line was fitted to shifts from −1.47 to +2.45 mm/s, so one outside that range may be further off."], "values": {"sites": {"Au1": {"isomer_shift_mm_per_s": null, "quadrupole_splitting_mm_per_s": 1.67, "Vzz_1e21_V_per_m2": 15.8, "asymmetry": 0, "Vzz_axis": "along c"}, "Au2": {"isomer_shift_mm_per_s": null, "quadrupole_splitting_mm_per_s": -0.24, "Vzz_1e21_V_per_m2": -2.21, "asymmetry": 0.16, "Vzz_axis": "along c (towards a neighbouring In)"}}}, "structure": {"cell": {"a": 4.853, "c": 11.031}, "sites": [["Ba", "2g", 0, 0.5, 0.2412], ["Pd", "1a", 0, 0, 0], ["Au", "1b", 0.5, 0.5, 0], ["Au", "2g", 0, 0.5, 0.6334], ["In", "1c", 0.5, 0.5, 0.5], ["In", "1d", 0, 0, 0.5], ["In", "2g", 0, 0.5, 0.8857]], "relaxed_in": "r²SCAN", "starting_structure": "a calculated one from the Alexandria database"}, "ground_state": {"method": "r²SCAN", "program": "dft", "energy_above_hull_meV_per_atom": 10, "magnetic_order": "none"}, "notes_on_the_results": {"notes": ["The parameters are for atoms at rest. Velocities are for the γ ray of 77.3 keV. The splitting has the sign of eQVzz, for the ground level's tabulated quadrupole moment Q of +547 mb (Stone, IAEA, INDC(NDS)-0833, 2021). A site's number counts its element's sites in the structure's order.", "At Au1 the isomer shift comes out as +4.18 mm/s.", "At Au2 the isomer shift comes out as +4.14 mm/s.", "By Löwdin's projections in the DFT code, Au1's d orbitals hold 9.65 electrons, and dxy + dx²−y² − (dxz + dyz)/2 − dz² is −0.02, with z along the axis of Vzz; Au2's d orbitals hold 9.64 electrons, and dxy + dx²−y² − (dxz + dyz)/2 − dz² is −0.01, with z along the axis of Vzz. These counts move charge from anions to cations, so they compare only between sites with like neighbours, and to about 0.03 electron. A positive imbalance makes Vzz more positive, but uneven p orbitals, which aren't counted, often outweigh it.", "The isomer shift is against a source in Pt, from the density at the nucleus by a straight line that is fitted to the measured shifts of 12 sites. It misses those by nearly a fifth of their range, so the shift isn't given as a value."]}, "run_times": {"this_property": ["r²SCAN single point with electric field gradients (10 atoms, 1,440 k-points): 3.2 min on 4 vCPUs (Intel Xeon).", "r²SCAN single point with electric field gradients on a coarser k-mesh as a check (10 atoms, 726 k-points): 48 s on 4 vCPUs (Intel Xeon).", "r²SCAN single point (10 atoms, 384 k-points): 51 s on 4 vCPUs (AMD EPYC).", "Together these used 19 vCPU-minutes."]}}